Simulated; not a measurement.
{"series": "Scattering at the faces of Cu (fcc), with about 8 H atoms on each nm², laid at random and annealed", "what_changes": "the face", "about": "These values are gathered from the members' own records, and the series may have further members that aren't given here. A pair of members is compared in the methods that have both. The methods disagree on it if two put it in opposite orders, each by more than any stated margin, and it's otherwise too close to tell if one is within that margin. Signs are counted likewise. A percentage is null where the mean size is within the margin. Agreement between methods doesn't show that they're right.", "quantities": [{"quantity": "drift_lost", "methods_and_checks": ["Plane-wave PAW DFT in the DFT code gave the probabilities with which the face reflects each Bloch state at the Fermi level of a half-infinite crystal into each other one. Boltzmann's equation then gave what that costs a current along the face, with the crystal's own band velocities and one mean free path for all states. Nothing is fitted. Structures were relaxed in r²SCAN (with rVV10 under a sheet), in cells about 1 nm wide, but for steps and ordered layers. A learned potential first relaxed any defects and roughness, and annealed or melted any cover that was laid at random, which may have ordered. All methods share those structures. Faces and their endings were chosen by their geometry, and not by their energies. drift_lost is 0 for a face that keeps every electron's velocity along it, and 1 for a diffuse one, and it passes 1 where electrons are turned back. One minus it is the specularity that gives a thick film the same resistivity under Fuchs' boundary condition on this crystal's own Fermi surface. That isn't the one that the free-electron formula would fit, nor the share that keeps its wavevector. The added resistivity times the thickness is for one such face on a film that is much thicker than the mean free path, and doesn't depend on that path. Both are means over the current's directions in the face, unless one is named. A point defect's cross-section is the rise in drift_lost over the flat bare face's, times the area for each defect. The atoms are frozen. Left out are roughness on scales beyond the cell, any conduction by surface states or by a covering layer itself, collisions while an electron lingers at the face, and a thin film's own quantised bands. This method missed its lab check. The main method differed from 14 measured rises in resistivity of thin single-crystal films, of 6 elemental metals, by a factor of 1.8 on average (all too low), with a guessed roughness or cover and the other face diffuse. In the one magnet it was over fourfold too low. It differed from 12 measured effects of covering or roughening a face by a factor of 2.0 on average, and on differences between one metal's covers did hardly better than predicting none. Nearly all of those measurements are from one laboratory. No compound has a firm check. Earlier calculations of scattering at faces missed too. For adsorbates in eight small cells, a cutoff of 570 eV, a thicker slab and a denser self-consistent mesh each moved drift_lost by at most 1.5%, four times the summed k-points by at most 3% (but one bare face's by 7%), and a deeper and finer relaxation by at most 6%. Cells 1.5 times as wide moved it by at most 3% for four rough faces and by +13% for an oxidised one, and raised four lone adsorbates' cross-sections by 0 to 23%. A smearing of 0.2 eV can itself change a face's reflections. Quantum wave packets, in tight-binding models fitted to DFT, were run on wide unrelaxed films 4 to 10 nm thick, with a lifetime of 15 fs. Their rise over the bulk's resistivity was the following multiple of this model's for the same finite film: 1.07 to 1.4 for rough Cu(111) and Cu(100), 1.4 to 1.6 for rough Rh(111), 1.6 to 2.4 for rough Mo(100), 0.8 to 0.9 for flat Cu(111), 1.2 to 1.3 for flat Rh(111), and 1.6 to 1.9 for flat Mo(100). On flat Cu(100) they gave a rise of 2 to 4%, where this model gives under 0.5%."], "members": [{"member": "Cu(111)", "r²SCAN": 0.94, "PBEsol": 0.908, "LAK": 0.954}, {"member": "Cu(100)", "note": "The two samples have the same energy within 5 meV, and are probably one ordered structure, so their mean isn't one over disorder.", "r²SCAN": 0.73, "PBEsol": 0.687, "LAK": 0.749}, {"member": "Cu(110)", "note": "The two samples have the same energy within 5 meV, and are probably one ordered structure, so their mean isn't one over disorder.", "r²SCAN": 1.0, "PBEsol": 0.983, "LAK": 0.992}], "agreement": {"margin": 0.02, "all methods": {"on_each_member's_sign": {"agree": 3, "disagree": 0}, "on_each_pair's_order": {"agree": 3, "disagree": 0}}, "PBEsol against r²SCAN": {"on_each_member's_sign": {"agree": 3, "disagree": 0}, "on_each_pair's_order": {"agree": 3, "disagree": 0}, "mean_difference": -0.0307, "mean_absolute_difference_as_percent_of_the_mean_size": 3.4, "mean_absolute_difference_in_changes_between_members_as_percent_of_their_mean_size": 9.6}, "LAK against r²SCAN": {"on_each_member's_sign": {"agree": 3, "disagree": 0}, "on_each_pair's_order": {"agree": 3, "disagree": 0}, "mean_difference": 0.00833, "mean_absolute_difference_as_percent_of_the_mean_size": 1.5, "mean_absolute_difference_in_changes_between_members_as_percent_of_their_mean_size": 10.0}}}, {"quantity": "one face's added resistivity times the film's thickness, in µΩ cm nm", "methods_and_checks": ["Plane-wave PAW DFT in the DFT code gave the probabilities with which the face reflects each Bloch state at the Fermi level of a half-infinite crystal into each other one. Boltzmann's equation then gave what that costs a current along the face, with the crystal's own band velocities and one mean free path for all states. Nothing is fitted. Structures were relaxed in r²SCAN (with rVV10 under a sheet), in cells about 1 nm wide, but for steps and ordered layers. A learned potential first relaxed any defects and roughness, and annealed or melted any cover that was laid at random, which may have ordered. All methods share those structures. Faces and their endings were chosen by their geometry, and not by their energies. drift_lost is 0 for a face that keeps every electron's velocity along it, and 1 for a diffuse one, and it passes 1 where electrons are turned back. One minus it is the specularity that gives a thick film the same resistivity under Fuchs' boundary condition on this crystal's own Fermi surface. That isn't the one that the free-electron formula would fit, nor the share that keeps its wavevector. The added resistivity times the thickness is for one such face on a film that is much thicker than the mean free path, and doesn't depend on that path. Both are means over the current's directions in the face, unless one is named. A point defect's cross-section is the rise in drift_lost over the flat bare face's, times the area for each defect. The atoms are frozen. Left out are roughness on scales beyond the cell, any conduction by surface states or by a covering layer itself, collisions while an electron lingers at the face, and a thin film's own quantised bands. This method missed its lab check. The main method differed from 14 measured rises in resistivity of thin single-crystal films, of 6 elemental metals, by a factor of 1.8 on average (all too low), with a guessed roughness or cover and the other face diffuse. In the one magnet it was over fourfold too low. It differed from 12 measured effects of covering or roughening a face by a factor of 2.0 on average, and on differences between one metal's covers did hardly better than predicting none. Nearly all of those measurements are from one laboratory. No compound has a firm check. Earlier calculations of scattering at faces missed too. For adsorbates in eight small cells, a cutoff of 570 eV, a thicker slab and a denser self-consistent mesh each moved drift_lost by at most 1.5%, four times the summed k-points by at most 3% (but one bare face's by 7%), and a deeper and finer relaxation by at most 6%. Cells 1.5 times as wide moved it by at most 3% for four rough faces and by +13% for an oxidised one, and raised four lone adsorbates' cross-sections by 0 to 23%. A smearing of 0.2 eV can itself change a face's reflections. Quantum wave packets, in tight-binding models fitted to DFT, were run on wide unrelaxed films 4 to 10 nm thick, with a lifetime of 15 fs. Their rise over the bulk's resistivity was the following multiple of this model's for the same finite film: 1.07 to 1.4 for rough Cu(111) and Cu(100), 1.4 to 1.6 for rough Rh(111), 1.6 to 2.4 for rough Mo(100), 0.8 to 0.9 for flat Cu(111), 1.2 to 1.3 for flat Rh(111), and 1.6 to 1.9 for flat Mo(100). On flat Cu(100) they gave a rise of 2 to 4%, where this model gives under 0.5%."], "members": [{"member": "Cu(111)", "r²SCAN": 10.96, "PBEsol": 10.49, "LAK": 11.2}, {"member": "Cu(100)", "note": "The two samples have the same energy within 5 meV, and are probably one ordered structure, so their mean isn't one over disorder.", "r²SCAN": 8.33, "PBEsol": 7.88, "LAK": 8.54}, {"member": "Cu(110)", "note": "The two samples have the same energy within 5 meV, and are probably one ordered structure, so their mean isn't one over disorder.", "r²SCAN": 13.16, "PBEsol": 12.89, "LAK": 13.08}], "agreement": {"margin": 0.3, "all methods": {"on_each_member's_sign": {"agree": 3, "disagree": 0}, "on_each_pair's_order": {"agree": 3, "disagree": 0}}, "PBEsol against r²SCAN": {"on_each_member's_sign": {"agree": 3, "disagree": 0}, "on_each_pair's_order": {"agree": 3, "disagree": 0}, "mean_difference": -0.397, "mean_absolute_difference_as_percent_of_the_mean_size": 3.7, "mean_absolute_difference_in_changes_between_members_as_percent_of_their_mean_size": 4.1}, "LAK against r²SCAN": {"on_each_member's_sign": {"agree": 3, "disagree": 0}, "on_each_pair's_order": {"agree": 3, "disagree": 0}, "mean_difference": 0.123, "mean_absolute_difference_as_percent_of_the_mean_size": 1.6, "mean_absolute_difference_in_changes_between_members_as_percent_of_their_mean_size": 6.6}}}]}